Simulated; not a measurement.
{"formula": "K3Gd(BH4)6", "space_group": "P2_1/c", "property": "Mössbauer parameters", "of": {"nucleus": "155Gd"}, "method": {"name": "r²SCAN", "program": "dft", "known_error": "In our tests its isomer shifts missed 17 measured ones by 0.02 mm/s on average, of a range of 0.7."}, "notes": ["The parameters are for atoms at rest. Velocities are for the γ ray of 86.5 keV. The coupling is eQVzz, for the ground level's tabulated quadrupole moment Q of +1270 mb (Stone, IAEA, INDC(NDS)-0833, 2021).", "The isomer shift is against a source in SmPd₃, from the density at the nucleus by a straight line that is fitted to the measured shifts of 17 sites. Thirteen of those sites are in closely related silicides, and none is in an oxide. In our tests on three metals, Vzz was 0.4 to 1.6 times the measured one.", "Spin–orbit coupling is left out, which can move the gradients at and beside Gd. In our tests it moved some heavy elements' by next to nothing, and Bi's in Bi₂Se₃ by over half.", "The gradients are those of the magnetic state, whose order, uneven filling of the orbitals or slight distortion can give a site a gradient or an asymmetry that the structure's symmetry forbids.", "The remaining notes are on the crystal's structure and ground state.", "The gap in r²SCAN is typically 20 to 30% too narrow, by our tests.", "r²SCAN can choose the wrong magnetic order, or give one to a crystal that really has none."], "caution": "The crystal's structure or ground state is in some doubt; see the notes after the results.", "structure": {"cell": {"a": 7.705, "b": 8.181, "c": 13.704, "beta": 123.99}, "sites": [["K", "2a", 0, 0, 0], ["K", "4e", 0.2493, -0.0754, 0.7627], ["Gd", "2d", 0.5, 0, 0.5], ["B", "4e", 0.1361, 0.6729, 0.9332], ["B", "4e", 0.2722, 0.2065, 0.9395], ["B", "4e", 0.4015, 0.5277, 0.7693], ["H", "4e", 0.0023, 0.7349, 0.8405], ["H", "4e", 0.0835, 0.2828, 0.3871], ["H", "4e", 0.1454, 0.5256, 0.9179], ["H", "4e", 0.2846, 0.5712, 0.7993], ["H", "4e", 0.1019, 0.688, 0.0089], ["H", "4e", 0.3065, 0.7361, 0.9672], ["H", "4e", 0.3309, 0.0654, 0.9596], ["H", "4e", 0.3536, 0.2236, 0.535], ["H", "4e", 0.328, 0.2294, 0.3801], ["H", "4e", 0.4324, 0.6416, 0.7241], ["H", "4e", 0.3267, 0.0902, 0.2056], ["H", "4e", 0.5706, 0.4852, 0.8573]], "relaxed_in": "r²SCAN", "starting_structure": "a calculated one from the Materials Project"}, "values": {"sites": {"Gd": {"isomer_shift_mm_per_s": 0.57, "quadrupole_coupling_mm_per_s": 0.9, "Vzz_1e21_V_per_m2": 2.04, "asymmetry": 0.65, "Vzz_axis": "at 49° to its shortest bond (to H)"}}}, "ground_state": {"method": "r²SCAN", "program": "dft", "energy_above_hull_meV_per_atom": 5, "magnetic_order": "ferromagnetic", "kind_of_order_is_decided_in_this_method": false}, "notes_on_the_results": {"notes": ["No hyperfine field is given, since in our tests at Eu and Gd its contact part was 3 to 8 times the whole measured field.", "The remaining notes are on the crystal's structure and ground state.", "The crystal's relaxation moved far from the starting structure.", "The magnetic order is undecided, since the lowest states are too close to rank with confidence. The spins lie 7.7 Å or more apart and hardly couple, so they would be paramagnetic at all but the lowest temperatures."]}, "run_times": {"this_property": ["r²SCAN single point with electric field gradients (68 atoms, 60 k-points, spin-polarised): 49 s on 16 vCPUs (AMD EPYC)."]}}